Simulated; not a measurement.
{"material": "amorphous Zr₀.₇Sr₀.₃O₁.₇ on 4H-SiC", "family": "amorphous insulators on GaN and silicon carbide", "design": {"channel": "4H-SiC", "host": "Zr", "guest": "Sr", "share": 0.3, "nitrogen": 0}, "what": "one periodic stack of amorphous Zr₀.₇Sr₀.₃O₁.₇ and 4H-SiC(0001), with two interfaces", "formula": "Sr10Zr24C120H24O70Si120", "method": "Quenched from the melt with the learned potential PET-MAD, and partly relaxed in r²SCAN with the channel's inner planes held. The barriers use this stack's line-up, HSE06 edges for the channel, and dielectric-dependent PBE0 edges for the vibrating glass. The channel is two mirrored halves, whose backs are capped with hydrogen and face each other across a gap.", "check_against_measurements": {"summary": "Barriers for holes were compared with 18 photoemission values from three groups, mostly of simple oxides on GaN. A change of insulator within one group's values was 0.63 eV off, against 1.03 eV for predicting no change, but among the metal oxides alone it was hardly better than predicting no change. Barriers for electrons failed the same check (1.6 eV off, no better than no change), and oxynitrides, the interface's own dipole and the other properties are unchecked.", "properties": {"barrier for holes": {"bar": "missed, with an error in a change of 0.63 eV, where 0.5 was allowed and predicting no change gives 1.03", "least_change_taken_as_resolved": "0.65 eV"}}, "failed": {"barrier for electrons": "an error in a change of 1.63 eV, against a bar of 0.50 and 1.60 for predicting no change"}}, "known_limit": "Against 12 measured cases on GaN and SiC, ten of this method's conduction edges were within about 0.8 eV, as often high as low. MgO's was about 3 eV too low, and that of an oxide of Al and Ti 1.5 eV too high. So a change in the barrier for electrons between insulators was no better than predicting none.", "caveats": ["By our own rule, a cell is partly crystallised if its cations' strongest Bragg peak is over half a perfect crystal's. Glassy ones have 0.15 to 0.4 of it, and some lie between.", "The hybrid's gaps of these glasses can miss those of real films by about 2 eV either way. Silica's is 9.9 eV against a measured 8.9 (Afanas'ev and Stesmans, 2000), and MgO's barriers on GaN are 2.3 eV for holes and 0.1 for electrons, against a measured 1.2 and 2.8 (Supardan and colleagues, 2019)."], "quench_ps": 13.8, "partly_crystallised": false, "strongest_bragg_peak_of_the_cations": 0.34, "barriers_ev": {"electrons": 0.781, "holes": 1.894}, "r2scan_gap_at_one_k_point_ev": 0.875, "largest_force_left_ev_angstrom": 0.103, "structure_from_learned_potential": {"lattice_angstrom": [[9.228, 5.328, 0.0], [-9.228, 5.328, 0.0], [0.0, 0.0, 46.282]], "sites_fractional": [["Si", 0.9979, 0.5028, 0.5931], ["Si", 0.1636, 0.831, 0.5922], ["Si", 0.9987, 0.9975, 0.5905], ["Si", 0.1642, 0.3324, 0.5938], ["Si", 0.3309, 0.666, 0.5932], ["Si", 0.3335, 0.1732, 0.5916], ["Si", 0.5074, 0.5095, 0.5936], ["Si", 0.662, 0.8404, 0.5902], ["Si", 0.4882, 0.999, 0.5938], ["Si", 0.6677, 0.3345, 0.5943], ["Si", 0.8308, 0.6672, 0.5915], ["Si", 0.8328, 0.1671, 0.5933], ["C", 0.1651, 0.666, 0.5789], ["C", 0.3271, 0.0017, 0.5785], ["C", 0.165, 0.1687, 0.5783], ["C", 0.3336, 0.4997, 0.5803], ["C", 0.4924, 0.8345, 0.5785], ["C", 0.5035, 0.3388, 0.5797], ["C", 0.668, 0.6733, 0.578], ["C", 0.8336, 0.0032, 0.5779], ["C", 0.6631, 0.165, 0.5805], ["C", 0.8317, 0.5002, 0.5789], ["C", 0.9986, 0.8308, 0.5782], ["C", 0.9991, 0.3359, 0.5799], ["Si", 0.1664, 0.6664, 0.538], ["Si", 0.3322, 0.0001, 0.5379], ["Si", 0.1665, 0.1674, 0.5377], ["Si", 0.3333, 0.4997, 0.5386], ["Si", 0.498, 0.8335, 0.5379], ["Si", 0.501, 0.3346, 0.5383], ["Si", 0.6668, 0.6675, 0.5376], ["Si", 0.8334, 0.0009, 0.5375], ["Si", 0.6658, 0.1662, 0.5387], ["Si", 0.8329, 0.4997, 0.538], ["Si", 0.9999, 0.8327, 0.5375], ["Si", 0.9999, 0.3339, 0.5384], ["C", 0.1667, 0.5, 0.5242], ["C", 0.3333, 0.8333, 0.5242], ["C", 0.1667, 1.0, 0.5242], ["C", 0.3333, 0.3333, 0.5242], ["C", 0.5, 0.6667, 0.5242], ["C", 0.5, 0.1667, 0.5242], ["C", 0.6667, 0.5, 0.5242], ["C", 0.8333, 0.8333, 0.5242], ["C", 0.6667, 1.0, 0.5242], ["C", 0.8333, 0.3333, 0.5242], ["C", 0.0, 0.6667, 0.5242], ["C", 0.0, 0.1667, 0.5242], ["Si", 0.1667, 0.5, 0.4833], ["Si", 0.3333, 0.8333, 0.4833], ["Si", 0.1667, 1.0, 0.4833], ["Si", 0.3333, 0.3333, 0.4833], ["Si", 0.5, 0.6667, 0.4833], ["Si", 0.5, 0.1667, 0.4833], ["Si", 0.6667, 0.5, 0.4833], ["Si", 0.8333, 0.8333, 0.4833], ["Si", 0.6667, 1.0, 0.4833], ["Si", 0.8333, 0.3333, 0.4833], ["Si", 0.0, 0.6667, 0.4833], ["Si", 0.0, 0.1667, 0.4833], ["C", 0.1667, 0.6667, 0.4697], ["C", 0.3333, 0.0, 0.4697], ["C", 0.1667, 0.1667, 0.4697], ["C", 0.3333, 0.5, 0.4697], ["C", 0.5, 0.8333, 0.4697], ["C", 0.5, 0.3333, 0.4697], ["C", 0.6667, 0.6667, 0.4697], ["C", 0.8333, 0.0, 0.4697], ["C", 0.6667, 0.1667, 0.4697], ["C", 0.8333, 0.5, 0.4697], ["C", 0.0, 0.8333, 0.4697], ["C", 0.0, 0.3333, 0.4697], ["Si", 0.1667, 0.6667, 0.4289], ["Si", 0.3333, 0.0, 0.4289], ["Si", 0.1667, 0.1667, 0.4289], ["Si", 0.3333, 0.5, 0.4289], ["Si", 0.5, 0.8333, 0.4289], ["Si", 0.5, 0.3333, 0.4289], ["Si", 0.6667, 0.6667, 0.4289], ["Si", 0.8333, 0.0, 0.4289], ["Si", 0.6667, 0.1667, 0.4289], ["Si", 0.8333, 0.5, 0.4289], ["Si", 0.0, 0.8333, 0.4289], ["Si", 0.0, 0.3333, 0.4289], ["C", 1.0, 0.5, 0.4154], ["C", 0.1667, 0.8333, 0.4154], ["C", 0.0, 0.0, 0.4154], ["C", 0.1667, 0.3333, 0.4154], ["C", 0.3333, 0.6667, 0.4154], ["C", 0.3333, 0.1667, 0.4154], ["C", 0.5, 0.5, 0.4154], ["C", 0.6667, 0.8333, 0.4154], ["C", 0.5, 1.0, 0.4154], ["C", 0.6667, 0.3333, 0.4154], ["C", 0.8333, 0.6667, 0.4154], ["C", 0.8333, 0.1667, 0.4154], ["Si", 1.0, 0.5, 0.3745], ["Si", 0.1667, 0.8333, 0.3745], ["Si", 0.0, 0.0, 0.3745], ["Si", 0.1667, 0.3333, 0.3745], ["Si", 0.3333, 0.6667, 0.3745], ["Si", 0.3333, 0.1667, 0.3745], ["Si", 0.5, 0.5, 0.3745], ["Si", 0.6667, 0.8333, 0.3745], ["Si", 0.5, 1.0, 0.3745], ["Si", 0.6667, 0.3333, 0.3745], ["Si", 0.8333, 0.6667, 0.3745], ["Si", 0.8333, 0.1667, 0.3745], ["C", 0.1667, 0.6667, 0.3609], ["C", 0.3333, 0.0, 0.3609], ["C", 0.1667, 0.1667, 0.3609], ["C", 0.3333, 0.5, 0.3609], ["C", 0.5, 0.8333, 0.3609], ["C", 0.5, 0.3333, 0.3609], ["C", 0.6667, 0.6667, 0.3609], ["C", 0.8333, 0.0, 0.3609], ["C", 0.6667, 0.1667, 0.3609], ["C", 0.8333, 0.5, 0.3609], ["C", 0.0, 0.8333, 0.3609], ["C", 0.0, 0.3333, 0.3609], ["H", 0.1667, 0.6667, 0.3378], ["H", 0.3333, 0.0, 0.3378], ["H", 0.1667, 0.1667, 0.3378], ["H", 0.3333, 0.5, 0.3378], ["H", 0.5, 0.8333, 0.3378], ["H", 0.5, 0.3333, 0.3378], ["H", 0.6667, 0.6667, 0.3378], ["H", 0.8333, 0.0, 0.3378], ["H", 0.6667, 0.1667, 0.3378], ["H", 0.8333, 0.5, 0.3378], ["H", 0.0, 0.8333, 0.3378], ["H", 0.0, 0.3333, 0.3378], ["Si", 0.0072, 0.5067, 0.9995], ["Si", 0.1698, 0.8372, 0.0007], ["Si", 0.0009, 0.9998, 0.0043], ["Si", 0.1717, 0.3352, 0.0008], ["Si", 0.3338, 0.6668, 0.0009], ["Si", 0.3346, 0.1646, 0.0], ["Si", 0.5013, 0.5035, 0.9998], ["Si", 0.67, 0.8329, 0.9999], ["Si", 0.5042, 0.9998, 0.9999], ["Si", 0.6615, 0.3293, 0.9972], ["Si", 0.8342, 0.6651, 0.9974], ["Si", 0.8374, 0.171, 0.9997], ["C", 0.1697, 0.6708, 0.0145], ["C", 0.3379, 0.0011, 0.014], ["C", 0.1686, 0.1663, 0.0141], ["C", 0.3351, 0.5016, 0.0146], ["C", 0.5031, 0.8333, 0.0134], ["C", 0.4996, 0.3342, 0.0128], ["C", 0.6699, 0.6676, 0.0133], ["C", 0.8345, 0.0022, 0.0138], ["C", 0.6689, 0.168, 0.0131], ["C", 0.8328, 0.4974, 0.0117], ["C", 0.0001, 0.8323, 0.0136], ["C", 0.0038, 0.3365, 0.0131], ["Si", 0.1671, 0.6673, 0.0547], ["Si", 0.3347, 0.0002, 0.0545], ["Si", 0.1673, 0.1668, 0.055], ["Si", 0.3337, 0.5005, 0.0547], ["Si", 0.5004, 0.8332, 0.0543], ["Si", 0.5005, 0.3337, 0.0538], ["Si", 0.6672, 0.6665, 0.054], ["Si", 0.8332, 0.0003, 0.0549], ["Si", 0.6671, 0.1676, 0.054], ["Si", 0.8325, 0.499, 0.0532], ["Si", 0.9995, 0.8324, 0.0547], ["Si", 0.0004, 0.3343, 0.0541], ["C", 0.1667, 0.5, 0.0679], ["C", 0.3333, 0.8333, 0.0679], ["C", 0.1667, 1.0, 0.0679], ["C", 0.3333, 0.3333, 0.0679], ["C", 0.5, 0.6667, 0.0679], ["C", 0.5, 0.1667, 0.0679], ["C", 0.6667, 0.5, 0.0679], ["C", 0.8333, 0.8333, 0.0679], ["C", 0.6667, 1.0, 0.0679], ["C", 0.8333, 0.3333, 0.0679], ["C", 0.0, 0.6667, 0.0679], ["C", 0.0, 0.1667, 0.0679], ["Si", 0.1667, 0.5, 0.1088], ["Si", 0.3333, 0.8333, 0.1088], ["Si", 0.1667, 1.0, 0.1088], ["Si", 0.3333, 0.3333, 0.1088], ["Si", 0.5, 0.6667, 0.1088], ["Si", 0.5, 0.1667, 0.1088], ["Si", 0.6667, 0.5, 0.1088], ["Si", 0.8333, 0.8333, 0.1088], ["Si", 0.6667, 1.0, 0.1088], ["Si", 0.8333, 0.3333, 0.1088], ["Si", 0.0, 0.6667, 0.1088], ["Si", 0.0, 0.1667, 0.1088], ["C", 0.1667, 0.6667, 0.1224], ["C", 0.3333, 0.0, 0.1224], ["C", 0.1667, 0.1667, 0.1224], ["C", 0.3333, 0.5, 0.1224], ["C", 0.5, 0.8333, 0.1224], ["C", 0.5, 0.3333, 0.1224], ["C", 0.6667, 0.6667, 0.1224], ["C", 0.8333, 0.0, 0.1224], ["C", 0.6667, 0.1667, 0.1224], ["C", 0.8333, 0.5, 0.1224], ["C", 0.0, 0.8333, 0.1224], ["C", 0.0, 0.3333, 0.1224], ["Si", 0.1667, 0.6667, 0.1632], ["Si", 0.3333, 0.0, 0.1632], ["Si", 0.1667, 0.1667, 0.1632], ["Si", 0.3333, 0.5, 0.1632], ["Si", 0.5, 0.8333, 0.1632], ["Si", 0.5, 0.3333, 0.1632], ["Si", 0.6667, 0.6667, 0.1632], ["Si", 0.8333, 0.0, 0.1632], ["Si", 0.6667, 0.1667, 0.1632], ["Si", 0.8333, 0.5, 0.1632], ["Si", 0.0, 0.8333, 0.1632], ["Si", 0.0, 0.3333, 0.1632], ["C", 1.0, 0.5, 0.1767], ["C", 0.1667, 0.8333, 0.1767], ["C", 0.0, 0.0, 0.1767], ["C", 0.1667, 0.3333, 0.1767], ["C", 0.3333, 0.6667, 0.1767], ["C", 0.3333, 0.1667, 0.1767], ["C", 0.5, 0.5, 0.1767], ["C", 0.6667, 0.8333, 0.1767], ["C", 0.5, 1.0, 0.1767], ["C", 0.6667, 0.3333, 0.1767], ["C", 0.8333, 0.6667, 0.1767], ["C", 0.8333, 0.1667, 0.1767], ["Si", 1.0, 0.5, 0.2176], ["Si", 0.1667, 0.8333, 0.2176], ["Si", 0.0, 0.0, 0.2176], ["Si", 0.1667, 0.3333, 0.2176], ["Si", 0.3333, 0.6667, 0.2176], ["Si", 0.3333, 0.1667, 0.2176], ["Si", 0.5, 0.5, 0.2176], ["Si", 0.6667, 0.8333, 0.2176], ["Si", 0.5, 1.0, 0.2176], ["Si", 0.6667, 0.3333, 0.2176], ["Si", 0.8333, 0.6667, 0.2176], ["Si", 0.8333, 0.1667, 0.2176], ["C", 0.1667, 0.6667, 0.2312], ["C", 0.3333, 0.0, 0.2312], ["C", 0.1667, 0.1667, 0.2312], ["C", 0.3333, 0.5, 0.2312], ["C", 0.5, 0.8333, 0.2312], ["C", 0.5, 0.3333, 0.2312], ["C", 0.6667, 0.6667, 0.2312], ["C", 0.8333, 0.0, 0.2312], ["C", 0.6667, 0.1667, 0.2312], ["C", 0.8333, 0.5, 0.2312], ["C", 0.0, 0.8333, 0.2312], ["C", 0.0, 0.3333, 0.2312], ["H", 0.1667, 0.6667, 0.2544], ["H", 0.3333, 0.0, 0.2544], ["H", 0.1667, 0.1667, 0.2544], ["H", 0.3333, 0.5, 0.2544], ["H", 0.5, 0.8333, 0.2544], ["H", 0.5, 0.3333, 0.2544], ["H", 0.6667, 0.6667, 0.2544], ["H", 0.8333, 0.0, 0.2544], ["H", 0.6667, 0.1667, 0.2544], ["H", 0.8333, 0.5, 0.2544], ["H", 0.0, 0.8333, 0.2544], ["H", 0.0, 0.3333, 0.2544], ["O", 0.9972, 0.518, 0.6294], ["O", 0.2578, 0.7252, 0.7363], ["O", 0.3793, 0.9171, 0.8036], ["Zr", 0.3577, 0.1075, 0.8086], ["Zr", 0.9925, 0.1319, 0.6531], ["Zr", 0.2628, 0.0145, 0.6538], ["Zr", 0.3881, 0.3358, 0.8723], ["O", 0.5059, 0.9111, 0.711], ["O", 0.5147, 0.0012, 0.9643], ["O", 0.986, 0.2282, 0.6924], ["O", 0.5885, 0.207, 0.8023], ["O", 0.7008, 0.0424, 0.7728], ["O", 0.6448, 0.1436, 0.9132], ["O", 0.3702, 0.3063, 0.7928], ["O", 0.9835, 0.5421, 0.6843], ["O", 0.1273, 0.8857, 0.7352], ["Zr", 0.7076, 0.7476, 0.653], ["Sr", 0.6842, 0.6717, 0.9272], ["O", 0.032, 0.5278, 0.9647], ["O", 0.3259, 0.6602, 0.9655], ["O", 0.0489, 0.602, 0.9063], ["Zr", 0.6668, 0.5698, 0.7164], ["O", 0.8363, 0.6679, 0.9631], ["Zr", 0.0377, 0.6557, 0.7244], ["O", 0.3047, 0.6409, 0.9116], ["Sr", 0.6753, 0.4705, 0.8062], ["Zr", 0.1704, 0.6496, 0.6571], ["O", 0.6697, 0.4086, 0.6916], ["Sr", 0.9493, 0.9462, 0.7122], ["O", 0.3504, 0.1562, 0.8479], ["Zr", 0.2649, 0.711, 0.7821], ["O", 0.8676, 0.6662, 0.7382], ["O", 0.8605, 0.067, 0.9075], ["O", 0.1507, 0.3629, 0.9127], ["Zr", 0.3837, 0.3085, 0.7501], ["O", 0.4066, 0.1292, 0.7458], ["Zr", 0.4526, 0.703, 0.7194], ["O", 0.2488, 0.5568, 0.691], ["O", 0.3389, 0.9108, 0.9149], ["Zr", 0.3375, 0.9529, 0.7184], ["O", 0.2054, 0.5262, 0.7984], ["O", 0.1413, 0.0043, 0.7993], ["Sr", 0.8568, 0.3831, 0.9298], ["O", 0.4578, 0.7094, 0.7639], ["Zr", 0.8102, 0.5055, 0.6586], ["Zr", 0.6964, 0.8433, 0.7734], ["Sr", 0.4207, 0.5806, 0.8242], ["O", 0.6515, 0.8535, 0.625], ["O", 0.79, 0.7298, 0.7934], ["Zr", 0.6899, 0.0027, 0.9366], ["O", 0.1487, 0.0936, 0.6749], ["O", 0.637, 0.3066, 0.962], ["O", 0.4577, 0.9958, 0.6285], ["O", 0.8205, 0.6856, 0.682], ["Zr", 0.618, 0.0292, 0.8129], ["O", 0.6857, 0.3453, 0.6297], ["O", 0.2371, 0.3834, 0.8569], ["O", 0.3353, 0.1833, 0.627], ["O", 0.6076, 0.4291, 0.753], ["Zr", 0.4296, 0.8419, 0.8844], ["O", 0.813, 0.9518, 0.6713], ["Zr", 0.456, 0.1284, 0.9339], ["O", 0.8386, 0.1665, 0.9644], ["Zr", 0.1852, 0.7082, 0.9372], ["Zr", 0.9939, 0.8359, 0.7762], ["O", 0.55, 0.4711, 0.8489], ["O", 0.1684, 0.8419, 0.9658], ["O", 0.0004, 0.9878, 0.6256], ["O", 0.8304, 0.1281, 0.8321], ["Sr", 0.6862, 0.2445, 0.7478], ["O", 0.9801, 0.4412, 0.7382], ["O", 0.4971, 0.5178, 0.965], ["O", 0.1532, 0.3153, 0.6296], ["Sr", 0.069, 0.2134, 0.7965], ["Sr", 0.6318, 0.0478, 0.6631], ["O", 0.1621, 0.821, 0.6285], ["O", 0.316, 0.6577, 0.6288], ["O", 0.3268, 0.1489, 0.9651], ["O", 0.4585, 0.4871, 0.9071], ["O", 0.1972, 0.8136, 0.6847], ["Zr", 0.3294, 0.4947, 0.9371], ["O", 0.6818, 0.8474, 0.9647], ["O", 0.5866, 0.8389, 0.907], ["O", 0.0661, 0.6903, 0.7782], ["Zr", 0.1479, 0.4899, 0.8804], ["O", 0.4146, 0.0858, 0.6842], ["O", 0.8444, 0.1639, 0.6288], ["Zr", 0.7911, 0.1399, 0.8734], ["O", 0.6006, 0.8319, 0.813], ["O", 0.4298, 0.4726, 0.7212], ["Sr", 0.1074, 0.1307, 0.9319], ["O", 0.1715, 0.2845, 0.7461], ["O", 0.9164, 0.9718, 0.7632], ["Sr", 0.3651, 0.4027, 0.6637], ["O", 0.574, 0.0147, 0.8593], ["O", 0.3035, 0.6806, 0.8579], ["O", 0.3564, 0.1955, 0.9082], ["O", 0.5339, 0.5375, 0.6284], ["O", 0.6701, 0.7613, 0.7316], ["O", 0.9229, 0.3492, 0.877], ["Zr", 0.1073, 0.3848, 0.7179], ["O", 0.1882, 0.3316, 0.9662], ["O", 0.8239, 0.6629, 0.6274], ["O", 0.5536, 0.6573, 0.6826]]}, "structure_after_r2scan": {"lattice_angstrom": [[9.228, 5.328, 0.0], [-9.228, 5.328, 0.0], [0.0, 0.0, 46.282]], "sites_fractional": [["Si", 0.9976, 0.5017, 0.5923], ["Si", 0.1636, 0.8296, 0.5917], ["Si", 0.9984, 0.9963, 0.5901], ["Si", 0.1656, 0.3317, 0.5933], ["Si", 0.3306, 0.665, 0.5926], ["Si", 0.3335, 0.171, 0.5912], ["Si", 0.5068, 0.5085, 0.5934], ["Si", 0.6624, 0.8387, 0.5904], ["Si", 0.4893, 0.9981, 0.5933], ["Si", 0.6673, 0.333, 0.5933], ["Si", 0.8306, 0.6671, 0.591], ["Si", 0.8338, 0.1662, 0.593], ["C", 0.1651, 0.6651, 0.5784], ["C", 0.3278, 0.0004, 0.5782], ["C", 0.1652, 0.1672, 0.5781], ["C", 0.3336, 0.4992, 0.58], ["C", 0.4935, 0.8337, 0.5785], ["C", 0.5026, 0.3375, 0.5794], ["C", 0.6677, 0.6724, 0.5779], ["C", 0.8332, 0.0018, 0.5778], ["C", 0.664, 0.1641, 0.5802], ["C", 0.8314, 0.5, 0.5786], ["C", 0.9987, 0.8302, 0.5779], ["C", 0.9996, 0.335, 0.5797], ["Si", 0.1664, 0.6663, 0.5378], ["Si", 0.3322, 0.9998, 0.5377], ["Si", 0.1665, 0.1671, 0.5377], ["Si", 0.3334, 0.4995, 0.5385], ["Si", 0.4982, 0.8333, 0.5379], ["Si", 0.5008, 0.3344, 0.5383], ["Si", 0.6667, 0.6675, 0.5375], ["Si", 0.8333, 0.0006, 0.5375], ["Si", 0.666, 0.1658, 0.5386], ["Si", 0.8329, 0.4998, 0.5378], ["Si", 0.9998, 0.8325, 0.5374], ["Si", 0.0, 0.3336, 0.5383], ["C", 0.1667, 0.5, 0.5242], ["C", 0.3333, 0.8333, 0.5242], ["C", 0.1667, 1.0, 0.5242], ["C", 0.3333, 0.3333, 0.5242], ["C", 0.5, 0.6667, 0.5242], ["C", 0.5, 0.1667, 0.5242], ["C", 0.6667, 0.5, 0.5242], ["C", 0.8333, 0.8333, 0.5242], ["C", 0.6667, 1.0, 0.5242], ["C", 0.8333, 0.3333, 0.5242], ["C", 0.0, 0.6667, 0.5242], ["C", 0.0, 0.1667, 0.5242], ["Si", 0.1667, 0.5, 0.4833], ["Si", 0.3333, 0.8333, 0.4833], ["Si", 0.1667, 1.0, 0.4833], ["Si", 0.3333, 0.3333, 0.4833], ["Si", 0.5, 0.6667, 0.4833], ["Si", 0.5, 0.1667, 0.4833], ["Si", 0.6667, 0.5, 0.4833], ["Si", 0.8333, 0.8333, 0.4833], ["Si", 0.6667, 1.0, 0.4833], ["Si", 0.8333, 0.3333, 0.4833], ["Si", 0.0, 0.6667, 0.4833], ["Si", 0.0, 0.1667, 0.4833], ["C", 0.1667, 0.6667, 0.4697], ["C", 0.3333, 0.0, 0.4697], ["C", 0.1667, 0.1667, 0.4697], ["C", 0.3333, 0.5, 0.4697], ["C", 0.5, 0.8333, 0.4697], ["C", 0.5, 0.3333, 0.4697], ["C", 0.6667, 0.6667, 0.4697], ["C", 0.8333, 0.0, 0.4697], ["C", 0.6667, 0.1667, 0.4697], ["C", 0.8333, 0.5, 0.4697], ["C", 0.0, 0.8333, 0.4697], ["C", 0.0, 0.3333, 0.4697], ["Si", 0.1667, 0.6667, 0.4289], ["Si", 0.3333, 0.0, 0.4289], ["Si", 0.1667, 0.1667, 0.4289], ["Si", 0.3333, 0.5, 0.4289], ["Si", 0.5, 0.8333, 0.4289], ["Si", 0.5, 0.3333, 0.4289], ["Si", 0.6667, 0.6667, 0.4289], ["Si", 0.8333, 0.0, 0.4289], ["Si", 0.6667, 0.1667, 0.4289], ["Si", 0.8333, 0.5, 0.4289], ["Si", 0.0, 0.8333, 0.4289], ["Si", 0.0, 0.3333, 0.4289], ["C", 1.0, 0.5, 0.4154], ["C", 0.1667, 0.8333, 0.4154], ["C", 0.0, 0.0, 0.4154], ["C", 0.1667, 0.3333, 0.4154], ["C", 0.3333, 0.6667, 0.4154], ["C", 0.3333, 0.1667, 0.4154], ["C", 0.5, 0.5, 0.4154], ["C", 0.6667, 0.8333, 0.4154], ["C", 0.5, 1.0, 0.4154], ["C", 0.6667, 0.3333, 0.4154], ["C", 0.8333, 0.6667, 0.4154], ["C", 0.8333, 0.1667, 0.4154], ["Si", 1.0, 0.5, 0.3745], ["Si", 0.1667, 0.8333, 0.3745], ["Si", 0.0, 0.0, 0.3745], ["Si", 0.1667, 0.3333, 0.3745], ["Si", 0.3333, 0.6667, 0.3745], ["Si", 0.3333, 0.1667, 0.3745], ["Si", 0.5, 0.5, 0.3745], ["Si", 0.6667, 0.8333, 0.3745], ["Si", 0.5, 1.0, 0.3745], ["Si", 0.6667, 0.3333, 0.3745], ["Si", 0.8333, 0.6667, 0.3745], ["Si", 0.8333, 0.1667, 0.3745], ["C", 0.1667, 0.6667, 0.3609], ["C", 0.3333, 0.0, 0.3609], ["C", 0.1667, 0.1667, 0.3609], ["C", 0.3333, 0.5, 0.3609], ["C", 0.5, 0.8333, 0.3609], ["C", 0.5, 0.3333, 0.3609], ["C", 0.6667, 0.6667, 0.3609], ["C", 0.8333, 0.0, 0.3609], ["C", 0.6667, 0.1667, 0.3609], ["C", 0.8333, 0.5, 0.3609], ["C", 0.0, 0.8333, 0.3609], ["C", 0.0, 0.3333, 0.3609], ["H", 0.1667, 0.6667, 0.3378], ["H", 0.3333, 0.0, 0.3378], ["H", 0.1667, 0.1667, 0.3378], ["H", 0.3333, 0.5, 0.3378], ["H", 0.5, 0.8333, 0.3378], ["H", 0.5, 0.3333, 0.3378], ["H", 0.6667, 0.6667, 0.3378], ["H", 0.8333, 0.0, 0.3378], ["H", 0.6667, 0.1667, 0.3378], ["H", 0.8333, 0.5, 0.3378], ["H", 0.0, 0.8333, 0.3378], ["H", 0.0, 0.3333, 0.3378], ["Si", 0.0056, 0.5044, 0.9993], ["Si", 0.1699, 0.8355, 0.0002], ["Si", 0.9997, 0.9973, 0.0087], ["Si", 0.1703, 0.3338, 0.0005], ["Si", 0.3328, 0.6646, 0.0006], ["Si", 0.3346, 0.1625, 0.9997], ["Si", 0.5003, 0.5017, 0.9995], ["Si", 0.6686, 0.8297, 0.0001], ["Si", 0.5035, 0.9975, 0.9999], ["Si", 0.6605, 0.3272, 0.997], ["Si", 0.8324, 0.6627, 0.9972], ["Si", 0.8367, 0.1698, 0.9995], ["C", 0.1688, 0.6691, 0.0142], ["C", 0.3372, 0.9993, 0.0137], ["C", 0.168, 0.1647, 0.0138], ["C", 0.3341, 0.4996, 0.0143], ["C", 0.5021, 0.831, 0.0133], ["C", 0.4987, 0.3327, 0.0125], ["C", 0.6691, 0.6655, 0.0133], ["C", 0.8335, 0.0004, 0.0138], ["C", 0.6683, 0.1662, 0.013], ["C", 0.832, 0.4959, 0.0114], ["C", 0.9995, 0.8301, 0.0134], ["C", 0.003, 0.3347, 0.0129], ["Si", 0.1673, 0.6671, 0.0544], ["Si", 0.3349, 0.9999, 0.0543], ["Si", 0.1677, 0.167, 0.0554], ["Si", 0.3334, 0.5004, 0.0545], ["Si", 0.4999, 0.8324, 0.0542], ["Si", 0.5004, 0.3333, 0.0536], ["Si", 0.6666, 0.6657, 0.0539], ["Si", 0.8324, 0.0, 0.0553], ["Si", 0.667, 0.1675, 0.0538], ["Si", 0.832, 0.4984, 0.0531], ["Si", 0.9995, 0.8316, 0.0551], ["Si", 0.0002, 0.3343, 0.054], ["C", 0.1667, 0.5, 0.0679], ["C", 0.3333, 0.8333, 0.0679], ["C", 0.1667, 1.0, 0.0679], ["C", 0.3333, 0.3333, 0.0679], ["C", 0.5, 0.6667, 0.0679], ["C", 0.5, 0.1667, 0.0679], ["C", 0.6667, 0.5, 0.0679], ["C", 0.8333, 0.8333, 0.0679], ["C", 0.6667, 1.0, 0.0679], ["C", 0.8333, 0.3333, 0.0679], ["C", 0.0, 0.6667, 0.0679], ["C", 0.0, 0.1667, 0.0679], ["Si", 0.1667, 0.5, 0.1088], ["Si", 0.3333, 0.8333, 0.1088], ["Si", 0.1667, 1.0, 0.1088], ["Si", 0.3333, 0.3333, 0.1088], ["Si", 0.5, 0.6667, 0.1088], ["Si", 0.5, 0.1667, 0.1088], ["Si", 0.6667, 0.5, 0.1088], ["Si", 0.8333, 0.8333, 0.1088], ["Si", 0.6667, 1.0, 0.1088], ["Si", 0.8333, 0.3333, 0.1088], ["Si", 0.0, 0.6667, 0.1088], ["Si", 0.0, 0.1667, 0.1088], ["C", 0.1667, 0.6667, 0.1224], ["C", 0.3333, 0.0, 0.1224], ["C", 0.1667, 0.1667, 0.1224], ["C", 0.3333, 0.5, 0.1224], ["C", 0.5, 0.8333, 0.1224], ["C", 0.5, 0.3333, 0.1224], ["C", 0.6667, 0.6667, 0.1224], ["C", 0.8333, 0.0, 0.1224], ["C", 0.6667, 0.1667, 0.1224], ["C", 0.8333, 0.5, 0.1224], ["C", 0.0, 0.8333, 0.1224], ["C", 0.0, 0.3333, 0.1224], ["Si", 0.1667, 0.6667, 0.1632], ["Si", 0.3333, 0.0, 0.1632], ["Si", 0.1667, 0.1667, 0.1632], ["Si", 0.3333, 0.5, 0.1632], ["Si", 0.5, 0.8333, 0.1632], ["Si", 0.5, 0.3333, 0.1632], ["Si", 0.6667, 0.6667, 0.1632], ["Si", 0.8333, 0.0, 0.1632], ["Si", 0.6667, 0.1667, 0.1632], ["Si", 0.8333, 0.5, 0.1632], ["Si", 0.0, 0.8333, 0.1632], ["Si", 0.0, 0.3333, 0.1632], ["C", 1.0, 0.5, 0.1767], ["C", 0.1667, 0.8333, 0.1767], ["C", 0.0, 0.0, 0.1767], ["C", 0.1667, 0.3333, 0.1767], ["C", 0.3333, 0.6667, 0.1767], ["C", 0.3333, 0.1667, 0.1767], ["C", 0.5, 0.5, 0.1767], ["C", 0.6667, 0.8333, 0.1767], ["C", 0.5, 1.0, 0.1767], ["C", 0.6667, 0.3333, 0.1767], ["C", 0.8333, 0.6667, 0.1767], ["C", 0.8333, 0.1667, 0.1767], ["Si", 1.0, 0.5, 0.2176], ["Si", 0.1667, 0.8333, 0.2176], ["Si", 0.0, 0.0, 0.2176], ["Si", 0.1667, 0.3333, 0.2176], ["Si", 0.3333, 0.6667, 0.2176], ["Si", 0.3333, 0.1667, 0.2176], ["Si", 0.5, 0.5, 0.2176], ["Si", 0.6667, 0.8333, 0.2176], ["Si", 0.5, 1.0, 0.2176], ["Si", 0.6667, 0.3333, 0.2176], ["Si", 0.8333, 0.6667, 0.2176], ["Si", 0.8333, 0.1667, 0.2176], ["C", 0.1667, 0.6667, 0.2312], ["C", 0.3333, 0.0, 0.2312], ["C", 0.1667, 0.1667, 0.2312], ["C", 0.3333, 0.5, 0.2312], ["C", 0.5, 0.8333, 0.2312], ["C", 0.5, 0.3333, 0.2312], ["C", 0.6667, 0.6667, 0.2312], ["C", 0.8333, 0.0, 0.2312], ["C", 0.6667, 0.1667, 0.2312], ["C", 0.8333, 0.5, 0.2312], ["C", 0.0, 0.8333, 0.2312], ["C", 0.0, 0.3333, 0.2312], ["H", 0.1667, 0.6667, 0.2544], ["H", 0.3333, 0.0, 0.2544], ["H", 0.1667, 0.1667, 0.2544], ["H", 0.3333, 0.5, 0.2544], ["H", 0.5, 0.8333, 0.2544], ["H", 0.5, 0.3333, 0.2544], ["H", 0.6667, 0.6667, 0.2544], ["H", 0.8333, 0.0, 0.2544], ["H", 0.6667, 0.1667, 0.2544], ["H", 0.8333, 0.5, 0.2544], ["H", 0.0, 0.8333, 0.2544], ["H", 0.0, 0.3333, 0.2544], ["O", 0.9947, 0.5148, 0.6283], ["O", 0.2618, 0.7234, 0.7366], ["O", 0.379, 0.9044, 0.8043], ["Zr", 0.3518, 0.0906, 0.8079], ["Zr", 0.9992, 0.1335, 0.6521], ["Zr", 0.2686, 0.0064, 0.6531], ["Zr", 0.3852, 0.324, 0.8716], ["O", 0.5099, 0.9092, 0.7116], ["O", 0.5121, 0.9951, 0.9642], ["O", 0.0169, 0.2356, 0.6915], ["O", 0.5849, 0.19, 0.8013], ["O", 0.704, 0.0309, 0.7744], ["O", 0.6432, 0.1385, 0.9135], ["O", 0.3713, 0.2931, 0.7923], ["O", 0.9707, 0.5319, 0.683], ["O", 0.1171, 0.8686, 0.7343], ["Zr", 0.7108, 0.7494, 0.6542], ["Sr", 0.6825, 0.667, 0.9272], ["O", 0.0291, 0.5227, 0.9644], ["O", 0.3239, 0.6561, 0.9651], ["O", 0.0478, 0.5974, 0.9061], ["Zr", 0.6736, 0.5693, 0.7157], ["O", 0.8375, 0.6684, 0.9628], ["Zr", 0.0396, 0.6374, 0.7227], ["O", 0.3008, 0.6326, 0.9113], ["Sr", 0.6657, 0.4517, 0.8043], ["Zr", 0.1675, 0.6382, 0.6564], ["O", 0.637, 0.4134, 0.6856], ["Sr", 0.9714, 0.9765, 0.7135], ["O", 0.3401, 0.1431, 0.8471], ["Zr", 0.2638, 0.6987, 0.7823], ["O", 0.8641, 0.6348, 0.7379], ["O", 0.8586, 0.0582, 0.9082], ["O", 0.1491, 0.3543, 0.9124], ["Zr", 0.3731, 0.2904, 0.7498], ["O", 0.3974, 0.1103, 0.7469], ["Zr", 0.4517, 0.6988, 0.7192], ["O", 0.2487, 0.5628, 0.6905], ["O", 0.336, 0.9036, 0.9148], ["Zr", 0.332, 0.9398, 0.7181], ["O", 0.207, 0.5104, 0.7965], ["O", 0.1381, 0.9854, 0.798], ["Sr", 0.8538, 0.3783, 0.9297], ["O", 0.4586, 0.7052, 0.7643], ["Zr", 0.8044, 0.5048, 0.6567], ["Zr", 0.6924, 0.8271, 0.7743], ["Sr", 0.4173, 0.5665, 0.8238], ["O", 0.6536, 0.8504, 0.6253], ["O", 0.7821, 0.7072, 0.7917], ["Zr", 0.6862, 0.9967, 0.9372], ["O", 0.1566, 0.0893, 0.6737], ["O", 0.6359, 0.3028, 0.9618], ["O", 0.4593, 0.9942, 0.628], ["O", 0.8255, 0.687, 0.6823], ["Zr", 0.6138, 0.0129, 0.8139], ["O", 0.6849, 0.3417, 0.6286], ["O", 0.2362, 0.375, 0.8572], ["O", 0.336, 0.1767, 0.6266], ["O", 0.5956, 0.4107, 0.7492], ["Zr", 0.4244, 0.8311, 0.8844], ["O", 0.8171, 0.954, 0.6722], ["Zr", 0.4528, 0.1207, 0.9342], ["O", 0.8383, 0.1623, 0.9642], ["Zr", 0.1818, 0.7014, 0.9375], ["Zr", 0.989, 0.8142, 0.7746], ["O", 0.5475, 0.455, 0.8482], ["O", 0.166, 0.8394, 0.9654], ["O", 0.9977, 0.9847, 0.6252], ["O", 0.8272, 0.1131, 0.8333], ["Sr", 0.6694, 0.2131, 0.7489], ["O", 0.006, 0.438, 0.7369], ["O", 0.497, 0.5168, 0.9646], ["O", 0.158, 0.3141, 0.629], ["Sr", 0.0541, 0.1811, 0.7957], ["Sr", 0.6333, 0.0425, 0.6624], ["O", 0.162, 0.8179, 0.6278], ["O", 0.3151, 0.6574, 0.6281], ["O", 0.323, 0.1446, 0.9647], ["O", 0.4558, 0.4805, 0.9067], ["O", 0.198, 0.8043, 0.6841], ["Zr", 0.3284, 0.4889, 0.9369], ["O", 0.6846, 0.8449, 0.9648], ["O", 0.5844, 0.8334, 0.9075], ["O", 0.0655, 0.676, 0.779], ["Zr", 0.1456, 0.4812, 0.8802], ["O", 0.4168, 0.0768, 0.6846], ["O", 0.8468, 0.1613, 0.6285], ["Zr", 0.7879, 0.1305, 0.8741], ["O", 0.5997, 0.8178, 0.8142], ["O", 0.3824, 0.4547, 0.7228], ["Sr", 0.1051, 0.1274, 0.9308], ["O", 0.1541, 0.2333, 0.7458], ["O", 0.9107, 0.9537, 0.764], ["Sr", 0.3802, 0.383, 0.6633], ["O", 0.5702, 0.0049, 0.86], ["O", 0.2997, 0.6704, 0.8575], ["O", 0.355, 0.1866, 0.9078], ["O", 0.534, 0.5366, 0.6281], ["O", 0.6652, 0.7464, 0.7324], ["O", 0.9208, 0.34, 0.8771], ["Zr", 0.1395, 0.3808, 0.7192], ["O", 0.1861, 0.3256, 0.9659], ["O", 0.8235, 0.6645, 0.6271], ["O", 0.5545, 0.6499, 0.6839]]}, "definitions": "The barrier for holes is the channel's valence edge less the insulator's, and that for electrons is the insulator's conduction edge less the channel's. By our own rule, the glass's valence edge passes over one filled level for every 20 anions, which in oxides usually puts it 0.2 to 0.7 eV under the highest, and with nitrogen can put it further. Its conduction edge passes over up to as many empty levels that are spread over fewer than ten atoms.", "run_times": ["r²SCAN and HSE06 on the channel's crystal (8 atoms): 8 s on 16 vCPUs (Intel Xeon).", "melt, quench and vibrations of the glass with PET-MAD, 6 runs (100 atoms): 2,258 to 2,387 s each on 4 vCPUs (AMD EPYC).", "r²SCAN relaxation of the glass in the DFT code, 6 runs (100 atoms): 114 to 453 s each on 16 vCPUs (AMD EPYC, Intel Xeon).", "levels of the glass in the DFT code, once with HSE06 and twice with dielectric-dependent PBE0, 6 runs (100 atoms): 224 to 895 s each on 16 vCPUs (AMD EPYC, Intel Xeon).", "melt and quench of the insulator on the channel with PET-MAD, 10 runs (272 atoms): 865 to 20,184 s each on 16 vCPUs (AMD EPYC, Intel Xeon).", "r²SCAN relaxation of the stack in the DFT code, 10 runs (368 atoms): 160 to 778 s each on 16 vCPUs (AMD EPYC, Intel Xeon)."]}